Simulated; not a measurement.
{"formula": "Cu2MnPaO6", "space_group": "P1", "property": "altermagnetism and spin splitting", "method": {"name": "r²SCAN+U (U = 3 eV on Cu and 1.7 eV on Mn)", "program": "dft", "known_error": "Its classing of a given order agreed with a second analysis for all 137 antiferromagnets in our tests, so it is as sure as the calculated order and structure."}, "notes": ["The values leave out spin–orbit coupling.", "The remaining notes are on the crystal's structure and ground state.", "Few compounds of Pa have been made, so a missing competing phase is likelier than usual.", "In our tests on ten oxides and oxychlorides of divalent Cu, the gap in r²SCAN with a U missed measured ones by 0.4 eV on average, and was from 1.0 too narrow to 0.4 too wide.", "r²SCAN+U can choose the wrong magnetic order, or give one to a crystal that really has none.", "Where Cu is beyond divalent, the gap and the moments can be false: r²SCAN with a U gave both to LaCuO₃, whose films are paramagnetic metals (Wang et al., arXiv:2504.07369, 2025)."], "structure": {"cell": {"a": 5.233, "b": 5.242, "c": 5.558, "alpha": 61.89, "beta": 86.61, "gamma": 62.69}, "sites": [["Cu", "1a", 0, 0, 0], ["Cu", "1a", 0.4689, 0.0245, 0.4986], ["Mn", "1a", 0.1942, 0.6021, 0.6011], ["Pa", "1a", 0.6928, 0.601, 0.1059], ["O", "1a", 0.0899, 0.5346, 0.3065], ["O", "1a", 0.2777, 0.794, 0.7986], ["O", "1a", 0.4048, 0.7911, 0.348], ["O", "1a", 0.5863, 0.0919, 0.7878], ["O", "1a", 0.7648, 0.1126, 0.2845], ["O", "1a", 0.9593, 0.4439, 0.8317]], "relaxed_in": "r²SCAN+U (U = 3 eV on Cu and 1.7 eV on Mn)", "starting_structure": "a calculated one from the Alexandria database"}, "values": {"is_altermagnet": false, "largest_spin_moment_within_a_sphere_μB": 3.32}, "ground_state": {"method": "r²SCAN+U", "program": "dft", "energy_above_hull_meV_per_atom": 127, "magnetic_order": "antiferromagnetic"}, "notes_on_the_results": {"notes": ["In the calculated order, spins are parallel out to 3.02 Å, and opposed in all of the Cu2–Mn pairs at 3.32 Å and in all of the Cu1–Mn pairs at 3.46 Å. An element's sites are numbered as they come in the structure. The real crystal's pattern can be another.", "It isn't an altermagnet, since a translation takes one spin's atoms to the other's, which makes the two spins' bands the same at every k-point. None of the orders that were searched is one."]}}